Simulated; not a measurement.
{"formula": "CsTlGeTe3", "space_group": "P-1", "property": "relaxed structure and formation energy", "method": {"name": "r²SCAN+rVV10", "program": "our DFT code"}, "notes": ["A learned potential took the relaxation's first steps, and DFT finished it. No distortion of lower symmetry was looked for, except any that an order of spins or orbitals brings, so the crystal may be unstable against one.", "The values with spin–orbit coupling rest on a further run, with no atom moved. All the others leave it out. In our tests on six compounds, our DFT code and VASP differed by 0.01 eV per atom on average in the coupling's effect on the formation energy.", "The hull is built from a list of measured and predicted phases of these elements, in the same method. Most of those were relaxed by a learned potential and then loosely by DFT, which in a few left the potential's cell as it was.", "Without spin–orbit coupling, which lowers free atoms of Tl, Pb, Bi and Po, the cohesive energy is too high.", "A label such as Te1 counts that element's sites, in the structure's order.", "The formation energy is relative to bcc Cs, hcp Tl, diamond Ge and trigonal Te.", "Our list of phases has no other structure of this formula, so none was compared.", "Without spin–orbit coupling, a narrow gap in r²SCAN+rVV10 of a compound of Sb, Te, Hg or Tl can be too wide as well as too narrow."], "values": {"formation_energy_eV_per_atom": -0.519, "energy_above_hull_meV_per_atom": 16, "cohesive_energy_eV_per_atom": 2.97, "band_gap_eV": 0.88, "gap_is_direct": false, "least_direct_gap_eV": 0.89, "density_g_per_cm3": 5.66, "volume_Å3_per_atom": 38.78, "magnetic_order": "none", "formation_energy_with_spin_orbit_eV_per_atom": -0.499, "band_gap_with_spin_orbit_eV": 0.79, "least_direct_gap_with_spin_orbit_eV": 0.79, "dimensions_of_bonding": 3, "is_polar": false, "nearest_neighbours_Å": {"Ge–Te": 2.54, "Tl–Te": 3.2, "Cs–Te": 3.76}, "neighbours": {"Cs": "8 Te at 3.76 to 4.15 Å [1 more Te at 4.79 Å]", "Tl": "5 Te at 3.20 to 3.74 Å [2 more Te at 4.12 to 4.16 Å]", "Ge": "4 Te at 2.54 to 2.66 Å [GeTe₄ tetrahedron, angles 94 to 114°]", "Te1": "1 Ge at 2.54 Å, 2 Tl at 3.30 and 3.40 Å and 2 Cs at 3.76 and 3.82 Å", "Te2": "2 Ge at 2.65 and 2.66 Å (86° apart), 2 Tl at 3.74 and 4.12 Å and 3 Cs (1 at 3.99, 1 at 4.04 and 1 at 4.15 Å)", "Te3": "1 Ge at 2.56 Å, 2 Tl at 3.20 and 3.52 Å and 3 Cs (1 at 3.83, 1 at 3.86 and 1 at 3.91 Å)"}, "shortest_distances_of_other_pairs_Å": {"Ge–Ge": 3.61, "Tl–Ge": 3.9}, "lowest_mixture_of_other_formulas": [{"formula": "Cs2GeTe4", "space_group": "Pnma", "share_of_atoms": 0.583, "formation_energy_eV_per_atom": -0.727, "structure_is_from": "the Materials Project"}, {"formula": "Tl3GeTe3", "space_group": "P-1", "share_of_atoms": 0.389, "formation_energy_eV_per_atom": -0.284, "structure_is_from": "the Materials Project"}, {"formula": "Ge", "share_of_atoms": 0.028}], "energy_above_that_mixture_meV_per_atom": 16}, "structure": {"cell": {"a": 7.508, "b": 7.793, "c": 9.5, "alpha": 74.29, "beta": 68.76, "gamma": 65.11}, "sites": [["Cs", "2i", 0.2231, 0.4381, 0.1576], ["Tl", "2i", 0.3953, 0.8329, 0.3892], ["Ge", "2i", 0.1268, 0.9545, 0.8051], ["Te", "2i", 0.1548, 0.2081, 0.5735], ["Te", "2i", 0.256, 0.9799, 0.0228], ["Te", "2i", 0.3001, 0.618, 0.731]], "relaxed_in": "r²SCAN+rVV10", "before_relaxation": {"source": "a calculated one from the Open Quantum Materials Database", "space_group": "P-1", "cell": {"a": 7.741, "b": 8.092, "c": 9.664, "alpha": 75.77, "beta": 68.62, "gamma": 66.23}, "sites": [["Cs", "2i", 0.212, 0.4387, 0.1692], ["Tl", "2i", 0.4048, 0.8158, 0.3994], ["Ge", "2i", 0.1292, 0.949, 0.8104], ["Te", "2i", 0.1678, 0.186, 0.5794], ["Te", "2i", 0.2503, 0.9805, 0.0276], ["Te", "2i", 0.3021, 0.6199, 0.7419]]}}, "notes_on_the_results": {"notes": ["Through its 5 Te, Tl shares edges with 2 Tl and 1 Ge, and corners with 4 Ge. Through its 4 Te, Ge shares edges with 1 Tl and 1 Ge, and corners with 4 Tl. That count leaves out Cs.", "No moments survive from a start with parallel spins.", "The band gap is indirect, from a point near k = (0.34, 0.31, 0.42) to a point near k = (0.03, 0.07, 0.34). At their nearest, the two edges' k-points lie 0.28 Å⁻¹ apart. The least direct gap lies at a point near k = (0.09, 0.12, 0.36). Here k is in the reciprocal axes of the conventional cell."], "on_the_method": {"known_error": "On compounds with a large volume per atom in our tests, it missed measured formation enthalpies by 0.06 eV per atom and volumes by 1.7% on average. Its competing phases and elements may have used any of our builds. Put on one zero, their energies agreed within 0.13 meV per atom in nine of ten, but about one magnetic run in fifty ended in another state."}}, "run_times": {"relaxation_and_ground_state": ["The learned potential PET-MAD, first guess at the structure, which DFT may not use (12 atoms): 8 s on 4 vCPUs (AMD EPYC).", "Our DFT code, r²SCAN+rVV10 single point, 2 runs (12 atoms): 10 s (36 k-points) and 16 s (3×3×3 k-mesh, spin-polarised) on 16 vCPUs (Intel Xeon).", "Our DFT code, r²SCAN+rVV10 relaxation, 2 runs (12 atoms): 23 s (100 k-points, 2 steps) and 50 s (48 k-points, 12 steps) on 16 vCPUs (Intel Xeon).", "Our DFT code, r²SCAN+rVV10 single point with band energies, 3 runs (12 atoms, 48 k-points): from 18 s (bands at 61 k-points) to 30 s (bands at 75 k-points) on 16 vCPUs (Intel Xeon), summing to 72 s.", "Our DFT code, r²SCAN+rVV10+SOC single point with band energies (12 atoms, 36 k-points, bands at 17 k-points): 38 s on 16 vCPUs (Intel Xeon).", "Together these used 56 vCPU-minutes."]}}